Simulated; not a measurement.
{"formula": "Cs3Ag2CdBr9", "space_group": "P-3m1", "property": "electric field gradients and quadrupole couplings", "method": {"name": "r²SCAN+rVV10", "program": "dft", "known_error": "In our tests on 74 crystals, 83 quadrupole couplings of various elements lay typically 10% from the measured ones, and within 25% four times in five, though small ones can be far off."}, "notes": ["The gradients are for atoms at rest. Vzz is the tensor's principal value of largest size. A coupling is the size of eQVzz/h, for the isotope's tabulated quadrupole moment Q (Stone, IAEA, INDC(NDS)-0833, 2021). A site's number counts its element's sites in the structure's order."], "caution": "Some of these results are doubtful; see the notes after them.", "values": {"sites": {"Cs1": {"Vzz_1e21_V_per_m2": -0.33, "asymmetry": 0.0, "isotope": "133Cs", "quadrupole_coupling_size_MHz": 0.027, "highest_NQR_line_MHz": 0.006}, "Cs2": {"Vzz_1e21_V_per_m2": 0.18, "asymmetry": 0.0, "isotope": "133Cs", "quadrupole_coupling_size_MHz": 0.015, "highest_NQR_line_MHz": 0.003}, "Ag": {"Vzz_1e21_V_per_m2": -0.22, "asymmetry": 0.0}, "Cd": {"Vzz_1e21_V_per_m2": -0.45, "asymmetry": 0.0}, "Br1": {"Vzz_1e21_V_per_m2": 48.3, "asymmetry": 0.01, "Vzz_axis": "towards a neighbouring Ag", "isotope": "79Br", "quadrupole_coupling_size_MHz": 361, "highest_NQR_line_MHz": 180}, "Br2": {"Vzz_1e21_V_per_m2": 35.6, "asymmetry": 0.01, "Vzz_axis": "along its bonds to Ag and Cd", "isotope": "79Br", "quadrupole_coupling_size_MHz": 265, "highest_NQR_line_MHz": 133}}}, "structure": {"cell": {"a": 7.653, "c": 9.383}, "sites": [["Cs", "1a", 0, 0, 0], ["Cs", "2d", "1/3", "2/3", 0.335], ["Ag", "2d", "1/3", "2/3", 0.8387], ["Cd", "1b", 0, 0, 0.5], ["Br", "3e", 0.5, 0, 0], ["Br", "6i", 0.1676, 0.8324, 0.6693]], "relaxed_in": "r²SCAN+rVV10", "starting_structure": "a calculated one from the Alexandria database"}, "ground_state": {"method": "r²SCAN+rVV10", "program": "dft", "energy_above_hull_meV_per_atom": 22, "magnetic_order": "none"}, "notes_on_the_results": {"notes": ["By Löwdin's projections, Br1's p orbital along the axis of Vzz holds 1.58 electrons, and the two across it 1.90 each on average; Br2's p orbital along the axis of Vzz holds 1.69 electrons, and the two across it 1.89 each on average. These counts move charge from anions to cations, so they compare only between sites with like neighbours, and to about 0.03 electron. In our tests such counts followed large changes of a gradient, but not always those of about 10%.", "At Cs1, Cs2, Ag and Cd, a coarser mesh of k-points may change the gradient by up to a quarter, or by 0.04 × 10²¹ V/m² where it is small.", "The remaining notes are on the crystal's structure and ground state.", "The ground state's Fermi level lies about 0.5 eV below a gap of about 1.5 eV, with 2 holes between them for every 15 atoms.", "By the formula's charges, there are holes on its Ag or its anions, which r²SCAN+rVV10 may spread too far. So the real crystal may have moments or a gap, as most other salts with such holes do in our calculations."]}, "run_times": {"this_property": ["r²SCAN+rVV10 single point with electric field gradients, 2 runs (15 atoms): 15 s (243 k-points) and 29 s (525 k-points) on 16 vCPUs (Intel Xeon).", "r²SCAN+rVV10 single point (15 atoms, 243 k-points): 21 s on 16 vCPUs (Intel Xeon).", "Together these used 17 vCPU-minutes."]}}